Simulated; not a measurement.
{"reaction": "Ag(hfac)(NCMe) → Ag(hfac) + MeCN", "what": "Loss of NCMe from (acetonitrile)(hexafluoroacetylacetonato)silver as a neutral molecule, in the gas", "ligands": {"hfac": "hexafluoroacetylacetonato", "NCMe": "acetonitrile"}, "about": "Each species is calculated as one uncharged molecule in vacuum, in its lowest form found, whatever its form in a real solid, liquid or vapour. Molecules are chosen to fill series, and some have never been made.", "series": ["Loss of L from Ag(hfac)L as a neutral molecule, in the gas"], "method": {"program": "The DFT code, in Gaussian basis sets, with all electrons and scalar relativity (X2C).", "structures": "Shapes, conformers and spins were searched with the learned potential OrbMol-v2. The lowest few of each spin were then relaxed in PBE0-D3(BJ), which also gave the harmonic vibrations. That used x2c-TZVPPall on C and H, and the energies' basis on other atoms.", "energies": "Single points on those structures, each with a search for lower electronic states, in x2c-TZVPPall (quadruple zeta from K on) with added diffuse functions, and with no counterpoise correction. Open shells are unrestricted, and so is a singlet where that lowers it. Each species has the spin that is lowest in ωB97M-V, which is the main method. ωB97M(2) is a double hybrid. Its second-order term can fail badly for a partly filled d shell, above all in the first row.", "CCSD(T)": "On restricted Hartree–Fock orbitals, in x2c-TZVPPall, plus MP2's change on going to x2c-QZVPPall with added diffuse functions. Hf to Hg instead have cc-pwCVTZ-PP and cc-pwCVQZ-PP, with core potentials. The valence is correlated, with any shells just under it, and the rest is frozen. It isn't extrapolated to a complete basis.", "thermal_terms": "An ideal gas at 1 bar, of rigid rotors with PBE0-D3(BJ)'s unscaled harmonic vibrations. The entropy of modes under about 100 cm⁻¹ is damped by Grimme's formula. Only one conformer counts, so entropies and free energies of floppy molecules are rough. All the methods share these terms, and the spin–orbit shift.", "charges_and_bond_orders": "Intrinsic charges and spin populations come from the DFT code's own form of intrinsic atomic orbitals, and bond orders are Wiberg–Mayer indices in similar orbitals.", "spin_orbit_coupling": "Its shift is that of self-consistent two-component PBE0, in a triple-zeta basis with spin–orbit core potentials on heavy atoms. A light degenerate radical has its first-order lowering instead, and a free F, Cl or Br atom has its hydride's shift plus that lowering (an atom's from the DFT code's built-in PBE atom)."}, "check_against_measurements": "This reaction counts as unchecked, as the check had too few cases like it. On 25 measured binding enthalpies of neutral ligands (mostly CO on transition metals, and amines and ethers on group 13), ωB97M-V is off by a mean of 13 kJ/mol (12%), and misses the marks that were set beforehand.", "check_of_the_search": "Of 139 random reactions that were searched again, with 2.5 times the effort and other random starts, 0 of 263 species and 2 of 32 saddles came out over 4 kJ/mol lower. The largest fall in a barrier was 41 kJ/mol (13%). The reaction enthalpies moved by a mean of 0.1 kJ/mol (0.04%). That leaves out 1 whose repeat hadn't ended.", "products_less_reactants": {"enthalpy_at_298_K_kJ_per_mol": {"ωB97M-V": 91.2, "PBE0-D3(BJ)": 99.5, "r²SCAN-D4": 111.6, "ωB97M(2)": 99.7, "CCSD(T)": 98.1}, "agreement": "The 5 values agree on its sign. They span 20 kJ/mol, or 22% of ωB97M-V's.", "its_parts_kJ_per_mol": {"ωB97M-V electronic energy": 96.3, "spin–orbit shift": 0.3, "PBE0-D3(BJ) zero-point energy": -2.8, "heating to 298 K": -2.6}, "PBE0-D3(BJ)_entropy_at_298_K_J_per_mol_K": 127, "ωB97M-V_Gibbs_energy_at_1_bar_kJ_per_mol": {"298 K": 53, "500 K": 24, "700 K": -5}, "D3(BJ)_dispersion's_part_of_PBE0's_value_kJ_per_mol": 4.9}, "the_broken_bond_in_PBE0-D3(BJ)": {"ligand": "NCMe", "distances_Å": {"Ag–N": 2.097}, "bond_order": 0.32, "relaxed_force_constant_N_per_m": 103, "ligand's_intrinsic_charge_e": 0.09, "ligand's_Bader_charge_e": 0.08, "electronic_energy_to_part_the_unrelaxed_fragments_kJ_per_mol": 107, "their_relaxation_afterwards_kJ_per_mol": {"the rest": -3, "the ligand": 0}}, "ceilings_on_the_rate": {"method": "A rough ceiling, as no path was searched: the equilibrium constant, times the rate at which the two products would rejoin if every collision of hard spheres 5 Å across did so, and at most kT/h. A barrier to rejoining, a change of spin or the need to line up makes the real rate lower, perhaps by powers of ten. It's the forward rate alone, in the high-pressure limit, so a small molecule at a reactor's pressure can be far slower, and a surface far faster. The rates aren't checked against measurements, and an error of 10 kJ/mol changes one 8-fold at 300 °C. The methods share their entropies, whose error can be tenfold too, and isn't in the spread.", "200 °C": {"log10_of_the_rate_per_s": {"ωB97M-V": 6.7, "PBE0-D3(BJ)": 5.8, "r²SCAN-D4": 4.4, "ωB97M(2)": 5.8, "CCSD(T)": 5.9}, "spread_across_methods_in_powers_of_ten": 2.3, "in_ωB97M-V": {"set_by": "the products' parting", "ΔH_kJ_per_mol": 88, "log10_of_the_prefactor_of_exp(−ΔH/RT)_per_s": 16.4}}, "300 °C": {"log10_of_the_rate_per_s": {"ωB97M-V": 8.5, "PBE0-D3(BJ)": 7.7, "r²SCAN-D4": 6.6, "ωB97M(2)": 7.7, "CCSD(T)": 7.9}, "spread_across_methods_in_powers_of_ten": 1.9, "in_ωB97M-V": {"set_by": "the products' parting", "ΔH_kJ_per_mol": 87, "log10_of_the_prefactor_of_exp(−ΔH/RT)_per_s": 16.4}}, "400 °C": {"log10_of_the_rate_per_s": {"ωB97M-V": 9.8, "PBE0-D3(BJ)": 9.1, "r²SCAN-D4": 8.2, "ωB97M(2)": 9.1, "CCSD(T)": 9.2}, "spread_across_methods_in_powers_of_ten": 1.6, "in_ωB97M-V": {"set_by": "the products' parting", "ΔH_kJ_per_mol": 85, "log10_of_the_prefactor_of_exp(−ΔH/RT)_per_s": 16.4}}}, "species": [{"species": "Ag(hfac)(NCMe)", "name": "(acetonitrile)(hexafluoroacetylacetonato)silver", "formula": "C7H4AgF6NO2", "spin": "singlet", "starts_relaxed": {"by the learned potential": 48, "by DFT, until clearly higher": 4}, "in_PBE0-D3(BJ)": {"bonds_to_the_centre": [{"ligand": "hfac", "count": 1, "binds": "by 2 of its 2 possible donor atoms", "distances_Å": {"Ag–O": [2.232, 2.233]}, "sum_of_those_bonds'_orders": 0.36, "ligand's_intrinsic_charge_e": -0.82}, {"ligand": "NCMe", "count": 1, "distances_Å": {"Ag–N": 2.097}, "bond_order": 0.32, "relaxed_force_constant_N_per_m": 103, "ligand's_intrinsic_charge_e": 0.09}], "angles_degrees": {"N–Ag–O": [138], "O–Ag–O": [84]}, "centre's_charge_e": {"intrinsic": 0.72, "Bader": 0.72}, "dipole_moment_D": 11.82, "highest_filled_level_eV": -6.77, "orbital_gap_eV": 5.16, "zero_point_energy_kJ_per_mol": 296.4, "entropy_at_298_K_J_per_mol_K": 605, "strongest_harmonic_infrared_bands_[cm⁻¹,km/mol]": [[1184, 667], [1226, 464], [1281, 397], [1588, 400], [1723, 518]], "atoms_Å": "Ag 0.000 0.000 0.000; F 1.222 2.382 -4.093; C 0.084 1.689 -4.189; F 0.029 1.177 -5.422; F -0.929 2.552 -4.068; C 0.014 0.626 -3.072; O 0.066 1.118 -1.931; C -0.097 -0.710 -3.465; C -0.170 -1.782 -2.573; C -0.289 -3.198 -3.177; F -0.306 -3.212 -4.513; F -1.413 -3.785 -2.756; F 0.738 -3.954 -2.781; O -0.156 -1.786 -1.330; H -0.127 -0.926 -4.520; C 0.131 0.949 4.587; C 0.090 0.656 3.174; N 0.058 0.423 2.053; H 1.036 0.527 5.024; H 0.128 2.028 4.741; H -0.740 0.514 5.078"}}, {"species": "Ag(hfac)", "name": "(hexafluoroacetylacetonato)silver", "formula": "C5HAgF6O2", "spin": "singlet", "spins_tried": ["singlet", "triplet"], "starts_relaxed": {"by the learned potential": 30, "by DFT, until clearly higher": 5}, "in_PBE0-D3(BJ)": {"bonds_to_the_centre": [{"ligand": "hfac", "count": 1, "binds": "by 2 of its 2 possible donor atoms", "distances_Å": {"Ag–O": [2.201, 2.201]}, "sum_of_those_bonds'_orders": 0.43, "ligand's_intrinsic_charge_e": -0.78}], "angles_degrees": {"O–Ag–O": [90]}, "centre's_charge_e": {"intrinsic": 0.79, "Bader": 0.75}, "dipole_moment_D": 4.75, "highest_filled_level_eV": -7.44, "orbital_gap_eV": 4.45, "zero_point_energy_kJ_per_mol": 174.4, "entropy_at_298_K_J_per_mol_K": 490, "strongest_harmonic_infrared_bands_[cm⁻¹,km/mol]": [[1191, 674], [1233, 418], [1286, 344], [1548, 425], [1709, 413]], "atoms_Å": "Ag 0.000 0.000 0.000; F 0.811 1.097 5.278; C 1.409 0.657 4.170; F 1.887 -0.562 4.426; F 2.444 1.461 3.922; C 0.475 0.608 2.939; O 1.060 0.189 1.920; C -0.845 1.024 3.128; C -1.854 1.063 2.161; C -3.243 1.563 2.616; F -4.158 0.613 2.410; F -3.295 1.901 3.906; F -3.596 2.635 1.904; O -1.836 0.755 0.952; H -1.114 1.347 4.119"}}, {"species": "MeCN", "name": "acetonitrile", "formula": "C2H3N", "smiles": "CC#N", "spin": "singlet"}], "run_times": ["search over shapes, conformers and spins, with the learned potential OrbMol-v2, 3 runs (6 to 21 atoms): 12 to 77 s each on 4 vCPUs (AMD EPYC, Intel Xeon).", "PBE0-D3(BJ) relaxations and vibrations, in the DFT code (21 atoms): 675 s on 16 vCPUs (AMD EPYC).", "single points in four functionals, with PBE0's charges and bond orders, in the DFT code (21 atoms): 178 s on 16 vCPUs (AMD EPYC).", "PBE0-D3(BJ) relaxations and vibrations, in the DFT code (15 atoms): 1,056 s on 8 vCPUs (AMD EPYC).", "single points in four functionals, with PBE0's charges and bond orders, in the DFT code (15 atoms): 303 s on 8 vCPUs (AMD EPYC).", "PBE0-D3(BJ) relaxations and vibrations, in the DFT code (6 atoms): 22 s on 4 vCPUs (AMD EPYC).", "single points in four functionals, with PBE0's charges and bond orders, in the DFT code (6 atoms): 14 s on 4 vCPUs (AMD EPYC).", "PBE0 single points without and with spin–orbit coupling, in the DFT code, 2 runs (15 to 21 atoms): 24 to 42 s each on 8 vCPUs (AMD EPYC).", "CCSD(T) in a triple-zeta basis, and MP2 in a quadruple-zeta one, in the DFT code, 2 runs (15 to 21 atoms): 37 to 47 s each on one H200.", "PBE0 single points without and with spin–orbit coupling, in the DFT code (6 atoms): 4 s on 4 vCPUs (AMD EPYC).", "CCSD(T) in a triple-zeta basis, and MP2 in a quadruple-zeta one, in the DFT code (6 atoms): 6 s on 4 vCPUs (AMD EPYC).", "PBE0-D3(BJ) single points of the two unrelaxed fragments, in the DFT code (15 atoms): 40 s on 8 vCPUs (AMD EPYC)."]}